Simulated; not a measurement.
{"formula": "ZrO2", "space_group": "Fm-3m", "property": "shifts of the vibrations at Γ with pressure", "method": {"name": "harmonic modes at Γ, from force constants by perturbation theory in r²SCAN, in cells with 2% less and more volume, with the shape and atoms relaxed", "program": "The DFT code, with our own scripts for the modes and their slopes", "known_error": "In our tests on 14 insulators without moments, half of 62 measured slopes, all under 10 cm⁻¹ per GPa, were met within 0.4, and nine in ten within 1.1."}, "notes": ["A Grüneisen parameter is −d ln ν/d ln V, and a slope is that times the frequency over the bulk modulus, both at zero pressure and 0 K.", "Polar modes are taken at their transverse frequencies.", "In our tests, two codes' Grüneisen parameters differed by up to 0.15 for lines above 170 cm⁻¹, and mostly by up to 0.4 for those from 90 to 150, and none under 90 was compared.", "The remaining notes are on the crystal's structure and ground state.", "A real form can lie above another if it is made at high pressure or temperature. DFT can also misrank two forms, as r²SCAN puts rutile above anatase, and hcp Co above bcc.", "The gap in r²SCAN is typically 20 to 30% too narrow, by our tests."], "caution": "Some of these results are doubtful; see the notes after them.", "values": {"highest_mode_slope_cm-1_per_GPa": 3.3, "highest_mode_gruneisen_parameter": 1.48, "least_gruneisen_parameter_of_modes_from_50_cm-1": 1.48, "modes": [{"frequency_cm-1": 243, "symmetry": "T1u", "allowed_in": "infrared", "gruneisen_parameter": 4.65, "slope_cm-1_per_GPa": 4.4, "kinetic_energy_and_motion": "O 74%, Zr 26%"}, {"frequency_cm-1": 574, "symmetry": "T2g", "allowed_in": "Raman", "gruneisen_parameter": 1.48, "slope_cm-1_per_GPa": 3.3, "kinetic_energy_and_motion": "O 100%"}], "bulk_modulus_GPa": 257}, "measured": ["Measured on ZrO2 (cubic, Fm-3m): bulk modulus 239 GPa (film, nanostructure, nanocrystalline, 5-10 nm grains, stabilizer-free, derived from indentation, nanoindentation)."], "structure": {"cell": {"a": 5.089}, "sites": [["Zr", "4a", 0, 0, 0], ["O", "8c", 0.25, 0.25, 0.25]], "relaxed_in": "r²SCAN", "starting_structure": "a measured one from the Crystallography Open Database"}, "ground_state": {"method": "r²SCAN", "program": "dft", "energy_above_hull_meV_per_atom": 56, "magnetic_order": "none"}, "notes_on_the_results": {"notes": ["Its harmonic spectrum, by frozen waves, has a mode of 217i cm⁻¹ at X, so the crystal may distort at 0 K, and all of this is for the undistorted structure.", "The remaining notes are on the crystal's structure and ground state.", "The crystal lies 56 meV per atom above another structure of this formula, a measured one (COD 2300296) in space group P2_1/c."]}, "run_times": {"this_property": ["r²SCAN relaxation in a fixed cell, 3 runs (3 atoms, 11×11×11 k-mesh, 1 step): 4 s each on 4 vCPUs (AMD EPYC), summing to 12 s.", "r²SCAN DFPT Γ-point phonons with their ground state, 3 runs (3 atoms, 7×7×7 k-mesh): 6 s each on 4 vCPUs (AMD EPYC), summing to 18 s.", "Together these used 2.0 vCPU-minutes."]}}